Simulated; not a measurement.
{"film": "CoSi", "face": "CoSi(100)", "precursor": "Co(acac)2", "co_reactants": ["SiH4"], "abbreviations": {"Hacac": "acetylacetone (enol), C5H8O2", "acac": "acetylacetonate, C5H7O2"}, "about": "A calculated cycle of thermal atomic layer deposition (ALD), in growth on one face of the film itself, so it says nothing of nucleation on another material. Its values are calculated, and use a measurement only where they say so. The precursor and the process may never have been tried, and volatility wasn't calculated. * marks an adsorbed species, (g) a gas and (s) a solid. Formulas show which atoms are joined, and no multiple bonds.", "caveat": "In rev-vdW-DF2's tests of this slab with Cl, CO and an adatom, a finer k-mesh than the energies' moved an energy of adsorption by up to 0.008 eV (0.5%), a wider cell (where the site was the same) by 0.005 eV (0.3%), and more held layers by 0.01 eV (0.7%), where the percentages are of those energies' mean size. The clean slab has no moment in rev-vdW-DF2, but r²SCAN+rVV10 has a magnetic state that is 20 meV an atom lower, which isn't used.", "series": ["Thermal ALD on CoSi(100) with SiH4, in which the metal's precursor changes", "Thermal ALD on CoSi(100) from Co(acac)2, in which the co-reactant changes", "Thermal ALD from Co(acac)2 and SiH4, in which the film or its face changes"], "conditions": "Co(acac)2 at 10 Pa for 2 s, then SiH4 at 100 Pa for 10 s, each followed by 5 s in vacuum.", "method": {"slab": "The slab was cut from the crystal at rev-vdW-DF2's lattice (a = 4.419 Å), and is 7.5 Å thick, with its lowest 50% of atoms held and Co and Si outermost. In rev-vdW-DF2 it had the lowest surface energy, by only 1 to 3%, of 29 endings of 6 low-index faces that aren't polar, each in its smallest cell, at chemical potentials midway between those of the film's equilibria with its two neighbouring solids.", "dft": "Plane-wave PAW DFT in our DFT code. Each adsorbed fragment and each step was calculated alone on a slab about 11 to 14 Å wide. Learned potentials proposed poses and paths, and rev-vdW-DF2 gave the structures and the adsorbates' harmonic vibrations. r²SCAN+rVV10, optB88-vdW and RPBE are single points on those. optB88-vdW is close kin to rev-vdW-DF2, so their agreement shows little. RPBE has no dispersion, and can leave a molecule unbound on those structures, which acts as a false barrier to its landing, so its kinetics means little for bulky precursors. r²SCAN+rVV10 would make this slab a magnet, so for states with a moment it ran without spin, and rev-vdW-DF2's change with spin was added. ", "network": "The steps were listed by rule: the loss of each ligand, the scissions of small fragments, chosen transfers of H and of ligands, and the ways to volatile products. A step outside that list may be faster. A metal complex or silane that any of our cycles doses is taken only in the pose in which it lands, even where a step makes it on the face. Some have a form that is lower by 0.2 to about 2 eV, so such a step can be far too slow. A larger ligand breaks down only by the one or two routes that a rough search with the learned potential PET-MAD found easiest, and takes H in one order. That choice matters: for one Ru precursor, adding other cycles' carbon fragments cut the growth 7 to 600 times, and the precursor's own deposition thousands of times.", "rates": "Harmonic transition-state theory, on the adsorbates' own modes less a saddle's lowest, with those under 50 cm⁻¹ raised to that, and ideal gases with their full entropy. There's no tunnelling, and equivalent paths count once. Diffusion and a molecule's landing in its adsorbed state are assumed to have no barrier. An atom joins or leaves a solid, with no barrier, as a bare adatom. On a flat face a lone one usually lies well above the solid, so the last ligand may leave more easily at a real step or island. A metal atom can also do so with one of the face's O, as at a kink, and in a further run with one halogen. Either can give etching, which may or may not be real. Where DFT's layers of a compound film's own elements, or of Al or Zn, gather into islands, atoms also pass straight between those and the solids, which can speed etching as well as growth, though a step's values are a lone adatom's. Other atoms first have to leave theirs.", "simulation": "Our own mean-field rate equations, with 15 sites a nm² and nothing fitted to measurements, ran from the clean face for up to 100 cycles. Residues can go on building up for thousands, so even a growth that isn't marked as still changing may later fall, or stop. By-products never return, one with a metal, Si or B but no C or H leaves no faster than its vapour pressure in that functional allows (where it isn't also a reactant, and the calculated solids and 100 Pa of O2 can make it up; RPBE's is often many powers of ten above the others', and can give false etching), and the face keeps its structure. In a cycle, residues stay on top and block the face, and a solid that their chemical potentials favour is only noted. The precursor was also run by itself, on the steps that all its cycles on this face share, and once more with its metal's carbides, nitrides, oxides and phosphides free to grow and one atomic layer of the film within reach. Any carbon of its own can also become graphite, with no barrier, in a third such run, and in no other. In those three its own O, and its N except on a nitride, are crowded as its other fragments are. No other solid has a surface of its own, so the model can miss the growth of an oxide that ends a real window. The cycles ended sooner only where they repeated exactly, or were very slow to integrate. Any others are marked as still changing if their deposit varied by over 5% plus 0.005 atoms a nm² in the last 30, unless they swing. A swing's mean can depend on the time steps. The metal and each calculated compound of the film's two elements can grow, with no barrier to nucleation or to mixing, though a bare metal atom reaches a compound only through its pure solid, and one atomic layer of the earlier film can react in each cycle, or in the whole of a reactant's run by itself. Many windows rest on that depth. Si or B that nothing takes up stays adsorbed, so its dose limits itself by assumption. Bare foreign adatoms that are under 1e-20 a site name no solid, unless the face also holds islands of them, or bare carbon chains.", "crowding": "A fragment's binding weakens as in DFT's layers of it, or of one with the same two or more atoms other than H, and steeply beyond the densest, which a small cell can make too sharp for a large ligand. Any other, and NH3, is raised by the layer's spreading pressure times its van der Waals footprint, and if it's volatile by at most its binding. Any attraction in DFT's layers is left out, unless single atoms gather into islands. A gas with a calculated vapour pressure counts as volatile above 1e-4 Pa, a sharp switch that can itself start or stop the growth. Only this cycle's own layers lend their curves, so another cycle on this face may crowd the same fragment differently. A molecule that may lie on top of the layer takes almost no room, so one that evaporates slowly can pile up past a layer. A metal complex's saddle is raised as its reactants are, and any other by the mean of its two sides. There are no hydrogen bonds between unlike species, so NH3 and H2O are hindered too much. In 5678 of our rev-vdW-DF2 calculations of a fragment or a saddle in a layer of another, made after this rule was chosen, the mean rise was 0.52 eV, and 0.80 eV by this rule, whose mean error was 0.50 eV (77% of the rises' mean size). 40% of those layers were of O, CO, Cl or F, and 75% on pure metals. A full layer can jam, since a step's products need their whole size in it, which can give a false lack of growth. Growth can be very sensitive to those sizes: making one residue 7% smaller cut one cycle's a hundredfold, and giving fragments that differ only in H their own sizes, in place of one, moved some onsets by over 200 K, in several functionals alike. The model also assumes that H crowds only H, that bare metal atoms crowd only each other, that a co-reactant's own O, N, halogen, Si, B, Al or Zn species crowd only each other (but for O beside a halide or oxide precursor), and that all the rest crowd each other. In DFT's layers those groups do crowd each other. The assumption stands in for a real layer's defects and for reactions on top of it, so the groups' amounts can add up to more than a real face holds. One further run has a single group. Where a layer was calculated in two cells, and its lone fragment binds more strongly in the wider one than in the narrower, that gain is left out, as is any smaller repulsion."}, "checks_against_measurements": ["This model missed our pass mark against published processes (70% of each outcome right, and temperatures within 50 K, better than guessing their median and 75% in order). So did an earlier version, whose cases guided its changes. It ran at its own doses, on flat faces, and is fitted to no case, but wasn't built blind to any. Growth counted, self-limited or not, at any temperature that the paper tried, unless one foreign solid stayed favoured. The figures are rev-vdW-DF2's. Its new cases are too few for a pass. Of 6 processes that grew the metal, it grew it in 3, but all of those are just old cases with one more dose. In 6 that grew an oxide or a nitride, it grew no metal, but nothing else either. For 7 precursors, its temperatures of decomposition were a mean 219 K from the published ones (42% of the absolute temperature; +162 K with its sign), or 120 K (23%; +40 K) if their carbon can become graphite, against 85 K for guessing their median. Many of the published ones are only upper bounds, and one is disputed. On the old cases, which are no test of the changes, it grew the metal in 19 of the 24 that did (RPBE in 4, and rev-vdW-DF2 in 2 if every adsorbate crowds every other), and wrongly in 3 of the 11 that didn't. It was off by 78 K (16%; +58 K) in 18 lowest reported temperatures of growth, against 47 K for guessing, and by 267 K (50%; +255 K) in 8 of decomposition, or 126 K (24%; +37 K) with graphite, against 86 K. Temperatures outside 50 to 650 °C count as those ends, and without graphite 9 of the 15 precursors didn't decompose below 650 °C. Most of the processes that grew the metal burn the ligands of Ru, Rh or Ir, and none confirms the model's growth from a chloride, or of a silicide or an aluminide.", "Against the tabulated enthalpies of 26 whole reactions of 12 precursors (halides, carbonyls and RuO₄), for each molecule of precursor, the mean absolute error was 1.57 eV (47% of the mean size) in rev-vdW-DF2, 1.59 (47%) in r²SCAN+rVV10, 1.94 (57%) in optB88-vdW and 1.76 (52%) in RPBE. Every one was too far uphill in every method, so the methods' spread doesn't show this error. VASP repeated three of them in all but RPBE, and was a further 0.05 to 0.36 eV uphill (2% to 13% of the error). In rev-vdW-DF2, 93 differences between them of over 0.3 eV (5.1 on average) were 15% off, and 95% had the right sign. So rev-vdW-DF2 missed our pass mark (0.5 eV and 15%). For 3 that burn two precursors' ligands, the mean absolute error was 5.53 eV (8.9% of the mean size) in rev-vdW-DF2, 4.46 (7.1%) in r²SCAN+rVV10, 5.67 (9.1%) in optB88-vdW and 4.88 (7.8%) in RPBE. So rev-vdW-DF2 missed our pass mark (the same).", "Against 15 barriers of small molecules on Ru, Rh, Ir and NiAl, derived from measurements (three are those of functionals that match molecular beams, one of them RPBE), the mean absolute error was 0.41 eV (46% of the mean size) in rev-vdW-DF2, 0.50 (55%) in r²SCAN+rVV10, 0.35 (39%) in optB88-vdW and 0.16 (18%) in RPBE. On average rev-vdW-DF2 put the 7 from the gas 0.56 eV (77%) too low, the 5 splittings on the surface 0.29 eV (31%) too low and the 3 recombinations 0.28 eV (22%) too high. In rev-vdW-DF2, 29 differences between them of over 0.2 eV (0.87 on average) were 58% off, and 86% had the right sign. So rev-vdW-DF2 missed our pass mark (0.2 eV and 25%, with differences under 50% off and 85% right in sign). RPBE met it. Trends between faces are barely tested. No measured case had a halogen, a precursor or a large ligand, or was on Mo or a silicide.", "Against 9 binding energies of H, O and small molecules on Ru, Rh and Ir, derived from measurements, the mean absolute error was 0.33 eV (29% of the mean size) in rev-vdW-DF2, 0.49 (43%) in r²SCAN+rVV10, 0.33 (29%) in optB88-vdW and 0.29 (25%) in RPBE. In rev-vdW-DF2, all of them were too strong. RPBE's error is mostly that of NH₃ and two alkanes, which it binds too weakly or not at all. In rev-vdW-DF2, 7 differences between them of over 0.2 eV (0.61 on average) were 25% off, and 100% had the right sign. So rev-vdW-DF2 missed our pass mark (0.2 eV and 25%, with differences under 50% off and 85% right in sign). Trends between faces are barely tested. No measured case had a halogen, a precursor or a large ligand, or was on Mo or a compound."], "this_network": {"fragments": 64, "steps": {"with a saddle": 92}, "layers": 15}, "how_steps_are_given": "Each functional's list is the reaction energy and the barrier (electronic, in eV), and log10 of the rate constant per second at 200, 300 and 400 °C. All are for the bare face, and count from reactants that lie apart, so crowding changes them. A rate is the constant times each reactant's coverage, and a landing's is for one site at its dose's pressure. The bonds and the prefactor are rev-vdW-DF2's, and the prefactor goes with the electronic barrier at 300 °C. The lists of fastest steps rank only scissions, chosen transfers and desorption, and not additions or most other reverse steps, which may be faster.", "cycle": {"simulation": "rev-vdW-DF2's at 450 °C", "outcome": "self-limited growth, off the film's composition, with solid SiO2 favoured", "its last cycle's balance for each Co atom, to two figures, without traces but with side reactions, which an endless supply of gas can make huge": "Co(acac)2(g) + 2 SiH4(g) → CoSi2(s) + 0.1 CH2CCHCCH(g) + 0.23 CO2(g) + 2.9 C2H2(g) + 3.5 CO(g) + 7.8 H2(g) + 0.066 H2O(g)", "route": "One closed route along that cycle's net flows, for one unit of CoSi2. Others run beside it, so its net reaction needn't be the balance.", "net": {"reaction": "Co(acac)2(g) + 2 SiH4(g) → CoSi2(s) + 3 C2H2(g) + 4 CO(g) + 8 H2(g)", "electronic energy, and free energy at 200, 300 and 400 °C with each gas at 1 bar, in eV": {"rev-vdW-DF2": [11.34, 1.87, 0.21, -1.47], "r²SCAN+rVV10": [13.01, 3.54, 1.88, 0.21], "optB88-vdW": [11.39, 1.92, 0.26, -1.42], "RPBE": [10.17, 0.7, -0.96, -2.63]}, "agreement": "The functionals disagree on the sign at 300 °C, where they differ by up to 2.84 eV, or 343% of its mean size.", "by_other_methods": {"about": "Enthalpy at 298 K, partly from measurement. The gases and the solid's free atoms are in each method, in Gaussians, with rev-vdW-DF2's vibrations. The atoms condense by their elements' measured enthalpies of sublimation (CRC Handbook, 2000), and a compound forms from its elements in rev-vdW-DF2. It has no spin–orbit coupling, whose lowering of a heavy atom would put deposition further downhill. No rate or simulation uses it. Against the tabulated enthalpies of 12 reductions of gaseous halides and oxides by H₂, the mean absolute error was 0.46 eV (20% of the mean size) in ωB97M-V, 0.55 (23%) in ωB97M(2) and 0.35 (15%) in CCSD(T). So ωB97M-V missed our pass mark (0.5 eV and 15%). On the 26 reactions by which the slabs' methods were checked, the mean absolute error was 0.72 eV (21% of the mean size) in ωB97M-V, 0.85 (25%) in ωB97M(2) and 0.32 (9.4%) in CCSD(T). On the 3 that burn ligands, the mean absolute error was 1.68 eV (2.7% of the mean size) in ωB97M-V, 1.68 (2.7%) in ωB97M(2) and 0.32 (2.1%) in CCSD(T) (on the 1 that gave a value). No scored case had Rh or Ir. The double hybrid ωB97M(2) can break down on Ni and Co complexes: it gives 4.0 eV for Ni(CO)4 → Ni + 4 CO, over twice CCSD(T)'s 1.9. No scored case had Co.", "enthalpy_at_25_°C_eV": {"ωB97M-V": 9.13, "ωB97M(2)": 8.98}}}, "doses": [{"dose": "Co(acac)2", "sum": "Co(acac)2(g) + 2 Si* → CoSi2(s) + 3 C2H2(g) + 4 CO(g) + 4 H2(g)", "steps": [{"step": "Co(acac)2(g) → Co(acac)2*", "rev-vdW-DF2": [-2.9, 0.0, 3.7, 3.7, 3.6], "r²SCAN+rVV10": [-2.81, 0.0, 3.7, 3.7, 3.6], "optB88-vdW": [-3.03, 0.0, 3.7, 3.7, 3.6], "RPBE": [-0.23, 0.0, -1.0, -1.3, -1.4]}, {"step": "Co(acac)2* → Co(acac)* + acac*", "note": "Its top is the highest of several saddles.", "rev-vdW-DF2": [-0.65, 6.2, 7.6, 8.6], "r²SCAN+rVV10": [-0.54, 4.1, 5.8, 7.1], "optB88-vdW": [-0.44, 0.79, 6.0, 7.4, 8.4], "RPBE": [-0.45, 0.57, 8.4, 9.4, 10.1], "bonds_at_the_saddle": "Co–O 1.94 Å", "log10_prefactor": 14.4}, {"step": "Co(acac)* → Co(CH3C(O)CHC(CH2)O)* + H*", "rev-vdW-DF2": [0.19, 0.84, 4.6, 6.0, 7.0], "r²SCAN+rVV10": [0.05, 5.4, 6.7, 7.5], "optB88-vdW": [0.21, 0.94, 3.5, 5.1, 6.2], "RPBE": [0.17, 0.91, 3.9, 5.4, 6.5], "bonds_at_the_saddle": "C–H 1.56 Å", "log10_prefactor": 13.4}, {"step": "Co(CH3C(O)CHC(CH2)O)* → Co* + CH3C(O)CHC(CH2)O*", "note": "Its top is the highest of several saddles.", "rev-vdW-DF2": [0.41, 1.26, 0.2, 2.5, 4.1], "r²SCAN+rVV10": [0.66, -1.8, 0.9, 2.8], "optB88-vdW": [0.38, 1.21, 0.7, 2.9, 4.5], "RPBE": [0.42, 1.16, 1.2, 3.4, 4.9], "bonds_at_the_saddle": "Co–O 2.04 Å", "log10_prefactor": 13.6}, {"step": "acac* → CH3C(O)CHC(CH2)O* + H*", "rev-vdW-DF2": [0.12, 0.68, 6.4, 7.5, 8.3], "r²SCAN+rVV10": [0.13, 0.69, 6.2, 7.4, 8.2], "optB88-vdW": [0.09, 0.71, 6.0, 7.2, 8.0], "RPBE": [0.13, 0.69, 6.3, 7.4, 8.2], "bonds_at_the_saddle": "C–H 1.59 Å", "log10_prefactor": 13.5}, {"step": "CH3C(O)CHC(CH2)O* → CH3CCHC(CH2)O* + O*", "times": "2", "rev-vdW-DF2": [0.04, 1.34, -0.7, 1.7, 3.4], "r²SCAN+rVV10": [0.09, 1.43, -1.6, 0.9, 2.7], "optB88-vdW": [0.05, 1.38, -1.1, 1.3, 3.1], "RPBE": [0.27, 1.45, -1.9, 0.7, 2.5], "bonds_at_the_saddle": "C–O 1.98 Å", "log10_prefactor": 13.5}, {"step": "CH3CCHC(CH2)O* → CH3CCHCCH2* + O*", "times": "2", "rev-vdW-DF2": [-0.41, 0.87, 3.6, 5.2, 6.3], "r²SCAN+rVV10": [-0.64, 0.83, 4.1, 5.6, 6.6], "optB88-vdW": [-0.36, 0.91, 3.2, 4.9, 6.0], "RPBE": [-0.29, 1.15, 0.6, 2.7, 4.2], "bonds_at_the_saddle": "C–O 1.98 Å", "log10_prefactor": 12.9}, {"step": "CH3CCHCCH2* → CH3CCHCCH* + H*", "times": "2", "rev-vdW-DF2": [-0.08, 0.29, 10.8, 11.2, 11.5], "r²SCAN+rVV10": [-0.09, 0.31, 10.7, 11.1, 11.4], "optB88-vdW": [-0.06, 0.34, 10.4, 10.9, 11.2], "RPBE": [-0.07, 0.31, 10.7, 11.1, 11.4], "bonds_at_the_saddle": "C–H 1.61 Å", "log10_prefactor": 13.8}, {"step": "CH3CCHCCH* → CH2CCHCCH* + H*", "times": "2", "rev-vdW-DF2": [0.55, 0.9, 4.4, 5.9, 6.9], "r²SCAN+rVV10": [0.58, 0.93, 4.1, 5.6, 6.7], "optB88-vdW": [0.54, 0.93, 4.1, 5.7, 6.8], "RPBE": [0.65, 1.03, 3.1, 4.8, 6.0], "bonds_at_the_saddle": "C–H 1.84 Å", "log10_prefactor": 13.8}, {"step": "CH2CCHCCH* → CH2CCHC* + CH*", "times": "2", "rev-vdW-DF2": [0.71, 1.63, -3.7, -0.7, 1.4], "r²SCAN+rVV10": [0.66, 1.76, -5.0, -1.9, 0.4], "optB88-vdW": [0.7, 1.63, -3.7, -0.7, 1.4], "RPBE": [0.8, 1.75, -5.0, -1.8, 0.4], "bonds_at_the_saddle": "C–C 2.13 Å", "log10_prefactor": 13.6}, {"step": "CH2CCHC* → CH2CCC* + H*", "times": "2", "rev-vdW-DF2": [0.64, 1.16, 2.1, 4.0, 5.4], "r²SCAN+rVV10": [0.57, 1.14, 2.4, 4.3, 5.6], "optB88-vdW": [0.7, 1.24, 1.3, 3.4, 4.9], "RPBE": [0.78, 1.36, 0.0, 2.3, 4.0], "bonds_at_the_saddle": "C–H 1.81 Å", "log10_prefactor": 14.3}, {"step": "CH2CCC* → CH2C* + C2*", "times": "2", "rev-vdW-DF2": [0.65, 1.21, 0.8, 3.0, 4.5], "r²SCAN+rVV10": [0.55, 1.18, 1.1, 3.2, 4.7], "optB88-vdW": [0.63, 1.23, 0.6, 2.8, 4.4], "RPBE": [0.63, 1.29, 0.0, 2.3, 3.9], "bonds_at_the_saddle": "C–C 2.05 Å", "log10_prefactor": 13.6}, {"step": "CH2C* → CHC* + H*", "times": "2", "rev-vdW-DF2": [0.65, 0.84, 5.5, 6.8, 7.7], "r²SCAN+rVV10": [0.64, 0.85, 5.3, 6.6, 7.6], "optB88-vdW": [0.62, 0.92, 4.5, 6.0, 7.1], "RPBE": [0.52, 1.0, 3.7, 5.4, 6.5], "bonds_at_the_saddle": "C–H 1.78 Å", "log10_prefactor": 14.1}, {"step": "C2* → 2 C*", "rev-vdW-DF2": [1.18, 2.15, -9.6, -5.6, -2.9], "r²SCAN+rVV10": [1.43, 2.37, -11.9, -7.6, -4.5], "optB88-vdW": [1.04, 2.1, -9.0, -5.2, -2.5], "RPBE": [1.65, 2.48, -13.2, -8.6, -5.4], "bonds_at_the_saddle": "C–C 2.12 Å", "log10_prefactor": 13.3}, {"step": "CH* + O* → HCO*", "times": "2", "rev-vdW-DF2": [0.41, 1.23, 0.2, 2.5, 4.1], "r²SCAN+rVV10": [0.56, 1.32, -0.8, 1.6, 3.3], "optB88-vdW": [0.47, 1.32, -0.8, 1.6, 3.3], "RPBE": [0.11, 1.05, 2.1, 4.0, 5.4], "bonds_at_the_saddle": "C–O 1.89 Å", "log10_prefactor": 13.3}, {"step": "HCO* → CO* + H*", "times": "2", "rev-vdW-DF2": [-0.78, 0.49, 8.7, 9.6, 10.2], "r²SCAN+rVV10": [-0.82, 0.61, 7.5, 8.6, 9.4], "optB88-vdW": [0.47, 9.0, 9.8, 10.4], "RPBE": [-0.9, 0.36, 10.1, 10.7, 11.2], "bonds_at_the_saddle": "C–H 1.13 Å", "log10_prefactor": 13.9}, {"step": "C2* + H* → CHC*", "rev-vdW-DF2": [-0.45, 0.38, 9.4, 10.1, 10.6], "r²SCAN+rVV10": [-0.34, 0.38, 9.4, 10.1, 10.6], "optB88-vdW": [-0.58, 0.42, 9.0, 9.8, 10.3], "RPBE": [-0.64, 0.43, 8.8, 9.6, 10.2], "bonds_at_the_saddle": "C–H 1.66 Å", "log10_prefactor": 13.4}, {"step": "CHC* + H* → C2H2*", "times": "3", "rev-vdW-DF2": [-0.6, 0.18, 10.6, 10.9, 11.1], "r²SCAN+rVV10": [-0.57, 0.17, 10.8, 11.1, 11.3], "optB88-vdW": [-0.53, 0.3, 9.3, 9.9, 10.3], "RPBE": [-0.45, 0.52, 7.1, 8.0, 8.7], "bonds_at_the_saddle": "C–H 1.78 Å", "log10_prefactor": 12.5}, {"step": "C2H2* → C2H2(g)", "times": "3", "rev-vdW-DF2": [2.07, 2.07, -4.1, -0.4, 2.2], "r²SCAN+rVV10": [2.26, 2.26, -6.2, -2.1, 0.7], "optB88-vdW": [1.93, 1.93, -2.7, 0.8, 3.2], "RPBE": [1.34, 1.34, 3.7, 6.0, 7.7], "log10_prefactor": 17.8}, {"step": "C* + O* → CO*", "times": "2", "rev-vdW-DF2": [-1.45, 1.29, -0.3, 2.1, 3.7], "r²SCAN+rVV10": [-1.52, 1.33, -0.7, 1.8, 3.5], "optB88-vdW": [-1.36, 1.43, -1.8, 0.9, 2.7], "RPBE": [-2.04, 0.99, 2.9, 4.7, 6.0], "bonds_at_the_saddle": "C–O 1.86 Å", "log10_prefactor": 13.4}, {"step": "CO* → CO(g)", "times": "4", "rev-vdW-DF2": [2.08, 2.08, -5.6, -1.9, 0.6], "r²SCAN+rVV10": [2.26, 2.26, -7.5, -3.5, -0.7], "optB88-vdW": [2.04, 2.04, -5.2, -1.6, 0.9], "RPBE": [1.72, 1.72, -1.7, 1.3, 3.4], "log10_prefactor": 16.4}, {"step": "2 H* → H2*", "times": "4", "rev-vdW-DF2": [-0.21, 0.22, 11.6, 12.0, 12.3], "r²SCAN+rVV10": [-0.26, 0.16, 12.2, 12.5, 12.7], "optB88-vdW": [-0.2, 0.26, 11.1, 11.6, 11.9], "RPBE": [-0.21, 0.26, 11.1, 11.6, 11.9], "bonds_at_the_saddle": "H–H 1.97 Å", "log10_prefactor": 13.9}, {"step": "H2* → H2(g)", "times": "4", "rev-vdW-DF2": [0.66, 0.66, 8.5, 9.6, 10.3], "r²SCAN+rVV10": [0.83, 0.83, 6.6, 8.0, 9.0], "optB88-vdW": [0.59, 0.59, 9.2, 10.2, 10.8], "RPBE": [0.44, 0.44, 10.8, 11.5, 11.9], "log10_prefactor": 15.3}, {"step": "Co* → Co(s)", "note": "r²SCAN+rVV10's energy is left out, since the adatom's borrowed change with spin wouldn't cancel against the solid's own. That functional's simulation still uses it.", "reaction_energy_eV": {"rev-vdW-DF2": -1.12, "optB88-vdW": -1.08, "RPBE": -0.96}}, {"step": "1/2 Co(s) + Si* → 1/2 CoSi2(s)", "times": "2", "reaction_energy_eV": {"rev-vdW-DF2": -0.59, "r²SCAN+rVV10": -0.55, "optB88-vdW": -0.58, "RPBE": -0.57}}]}, {"dose": "SiH4", "sum": "2 SiH4(g) → 4 H2(g) + 2 Si*", "steps": [{"step": "SiH4(g) → SiH4*", "times": "2", "rev-vdW-DF2": [-1.07, 0.0, 5.2, 5.1, 5.1], "r²SCAN+rVV10": [-1.32, 0.0, 5.2, 5.1, 5.1], "optB88-vdW": [-0.95, 0.0, 5.2, 5.1, 5.1], "RPBE": [-0.51, 0.0, 5.2, 5.1, 5.1]}, {"step": "SiH4* → SiH3* + H*, with no saddle by assumption", "times": "2", "note": "Many starts of SiH4* fell apart as they relaxed on the learned potential PET-MAD, so the simulation lets it split and rejoin with no saddle, beside any path that has one. DFT didn't test that.", "reaction_energy_eV": {"rev-vdW-DF2": -0.36, "r²SCAN+rVV10": -0.41, "optB88-vdW": -0.27, "RPBE": -0.25}}, {"step": "SiH3* → SiH2* + H*", "times": "2", "rev-vdW-DF2": [0.04, 0.2, 11.6, 11.9, 12.1], "r²SCAN+rVV10": [-0.02, 0.16, 12.1, 12.3, 12.5], "optB88-vdW": [0.09, 0.25, 11.1, 11.5, 11.8], "RPBE": [0.06, 0.18, 11.8, 12.1, 12.3], "bonds_at_the_saddle": "Si–H 2.28 Å", "log10_prefactor": 13.7}, {"step": "SiH2* → SiH* + H*", "times": "2", "rev-vdW-DF2": [0.24, 0.24, 11.4, 11.8, 12.0], "r²SCAN+rVV10": [0.4, 0.4, 9.8, 10.5, 11.0], "optB88-vdW": [0.25, 0.25, 11.4, 11.8, 12.0], "RPBE": [0.24, 0.24, 11.3, 11.7, 11.9], "bonds_at_the_saddle": "Si–H 2.51 Å", "log10_prefactor": 13.9}, {"step": "SiH* → Si* + H*", "times": "2", "rev-vdW-DF2": [-0.04, 0.01, 12.9, 12.9, 13.0], "r²SCAN+rVV10": [-0.05, 0.0, 13.0, 13.1, 13.1], "optB88-vdW": [-0.04, 0.03, 12.7, 12.8, 12.8], "RPBE": [-0.05, 0.02, 12.9, 12.9, 13.0], "bonds_at_the_saddle": "Si–H 2.17 Å", "log10_prefactor": 13.1}, {"step": "2 H* → H2*", "times": "4", "values": "as above"}, {"step": "H2* → H2(g)", "times": "4", "values": "as above"}]}]}, "competing_reactions": {"fastest_steps_of_each_reactant_and_ligand": {"Co(acac)2*": [{"step": "Co(acac)2* → Co(acac)* + acac*", "values": "as above"}, {"step": "Co(acac)2* → Co(CH3C(O)CHC(CH2)O)(acac)* + H*", "rev-vdW-DF2": [0.15, 0.61, 6.0, 6.9, 7.6], "r²SCAN+rVV10": [0.07, 0.55, 6.7, 7.5, 8.1], "optB88-vdW": [0.21, 0.72, 4.9, 6.0, 6.8], "RPBE": [0.38, 0.86, 3.3, 4.7, 5.7], "bonds_at_the_saddle": "C–H 1.59 Å", "log10_prefactor": 12.3}, {"step": "Co(acac)2* + H* → Co(acac)* + Hacac*", "note": "Its top is the highest of several saddles.", "rev-vdW-DF2": [-0.37, 1.42, 0.0, 2.5, 4.3], "r²SCAN+rVV10": [-0.14, 1.66, -2.5, 0.4, 2.5], "optB88-vdW": [-0.13, 1.52, -1.0, 1.7, 3.6], "RPBE": [-0.26, 1.23, 2.0, 4.2, 5.7], "bonds_at_the_saddle": "Co–O 3.34 Å, O–H 1.36 Å", "log10_prefactor": 15.0}, {"step": "Co(acac)2* → Co(acac)2(g)", "rev-vdW-DF2": [2.9, 2.9, -10.8, -5.5, -1.8], "r²SCAN+rVV10": [2.81, 2.81, -9.8, -4.7, -1.1], "optB88-vdW": [3.03, 3.03, -12.1, -6.6, -2.8], "RPBE": [0.23, 0.23, 13.0, 13.1, 13.1], "log10_prefactor": 20.0}], "SiH4*": [{"step": "SiH4* → SiH3* + H*", "rev-vdW-DF2": [-0.36, 0.09, 12.0, 12.1, 12.2], "r²SCAN+rVV10": [-0.41, 0.17, 11.1, 11.4, 11.6], "optB88-vdW": [-0.27, 0.07, 12.2, 12.3, 12.4], "RPBE": [-0.25, 0.11, 11.7, 11.9, 12.0], "bonds_at_the_saddle": "Si–H 1.93 Å", "log10_prefactor": 12.9}, {"step": "SiH4* → SiH4(g)", "rev-vdW-DF2": [1.07, 1.07, 4.8, 6.7, 8.0], "r²SCAN+rVV10": [1.32, 1.32, 2.1, 4.5, 6.1], "optB88-vdW": [0.95, 0.95, 6.0, 7.7, 8.9], "RPBE": [0.51, 0.51, 10.7, 11.6, 12.1], "log10_prefactor": 16.1}], "acac*": [{"step": "acac* → CH3C(O)CHC(CH2)O* + H*", "values": "as above"}, {"step": "acac* → CH3CCHC(CH3)O* + O*", "rev-vdW-DF2": [-0.05, 0.83, 3.6, 5.1, 6.2], "r²SCAN+rVV10": [-0.11, 0.86, 3.3, 4.8, 5.9], "optB88-vdW": [-0.04, 0.85, 3.4, 4.9, 6.0], "RPBE": [0.26, 1.07, 1.1, 3.0, 4.4], "bonds_at_the_saddle": "C–O 2.10 Å", "log10_prefactor": 12.4}]}, "the_precursor_alone": {"about": "One dose and purge of the precursor on the clean face at 400 °C, in rev-vdW-DF2's simulation.", "gases_given_off_less_taken_up_per_nm2": {"H2(g)": 8.0, "CO(g)": 2.0, "Co(acac)2(g)": -1.4, "CH2CCHCCH(g)": 0.59, "C2H2(g)": 0.41, "CO2(g)": 0.2, "H2O(g)": 0.041}, "left_on_each_nm2": {"C2*": 3.9, "O*": 3.1}, "doubt": "For its gases to leave at 400 °C, the model's crowding has to weaken their binding: CH2CCHCCH's by at least 1.1 eV. On a real face they may stay, or react in another way.", "one_of_its_routes": "CoSi(s) + Co(acac)2(g) → Co2Si(s) + 2 CH2CCHCCH(g) + 3 H2(g) + 4 O*", "steps": [{"step": "Co(acac)2(g) → Co(acac)2*", "values": "as above"}, {"step": "Co(acac)2* → Co(acac)* + acac*", "values": "as above"}, {"step": "Co(acac)* → Co(CH3C(O)CHC(CH2)O)* + H*", "values": "as above"}, {"step": "Co(CH3C(O)CHC(CH2)O)* → Co* + CH3C(O)CHC(CH2)O*", "values": "as above"}, {"step": "acac* → CH3C(O)CHC(CH2)O* + H*", "values": "as above"}, {"step": "CH3C(O)CHC(CH2)O* → CH3CCHC(CH2)O* + O*", "times": "2", "values": "as above"}, {"step": "CH3CCHC(CH2)O* → CH3CCHCCH2* + O*", "times": "2", "values": "as above"}, {"step": "CH3CCHCCH2* → CH3CCHCCH* + H*", "times": "2", "values": "as above"}, {"step": "CH3CCHCCH* → CH2CCHCCH* + H*", "times": "2", "values": "as above"}, {"step": "CH2CCHCCH* → CH2CCHCCH(g)", "times": "2", "rev-vdW-DF2": [4.0, 4.0, -21.5, -14.2, -9.1], "r²SCAN+rVV10": [4.45, 4.45, -26.3, -18.1, -12.4], "optB88-vdW": [3.79, 3.79, -19.3, -12.4, -7.5], "RPBE": [2.58, 2.58, -6.4, -1.7, 1.5], "log10_prefactor": 21.0}, {"step": "2 H* → H2*", "times": "3", "values": "as above"}, {"step": "H2* → H2(g)", "times": "3", "values": "as above"}, {"step": "Co* → Co(s)", "values": "as above"}, {"step": "2 CoSi(s) → Co2Si(s) + Si*", "reaction_energy_eV": {"rev-vdW-DF2": 0.94, "r²SCAN+rVV10": 0.9, "optB88-vdW": 0.84, "RPBE": 0.96}}, {"step": "Co(s) + Si* → CoSi(s)", "reaction_energy_eV": {"rev-vdW-DF2": -1.09, "r²SCAN+rVV10": -0.94, "optB88-vdW": -1.0, "RPBE": -1.05}}]}, "by_thermodynamics": {"about": "Each reactant's most favourable overall reaction by itself or with the film, whatever its rate, among the calculated solids and this network's gases, by rev-vdW-DF2's free energy at 300 °C.", "Co(acac)2": {"reaction": "5 CoSi(s) + Co(acac)2(g) → 3 Co2Si(s) + 2 SiO2(s) + 13/2 C(s) + 7/2 CH4(g)", "electronic energy, and free energy at 200, 300 and 400 °C with each gas at 1 bar, in eV": {"rev-vdW-DF2": [-10.74, -11.93, -12.14, -12.33], "r²SCAN+rVV10": [-11.28, -12.47, -12.67, -12.86], "optB88-vdW": [-11.49, -12.68, -12.88, -13.07], "RPBE": [-9.0, -10.19, -10.39, -10.59]}, "agreement": "The functionals agree on the sign at 300 °C, where they differ by up to 2.49 eV, or 21% of its mean size."}, "SiH4": {"reaction": "CoSi(s) + SiH4(g) → CoSi2(s) + 2 H2(g)", "electronic energy, and free energy at 200, 300 and 400 °C with each gas at 1 bar, in eV": {"rev-vdW-DF2": [-0.4, -0.92, -1.02, -1.12], "r²SCAN+rVV10": [-0.43, -0.95, -1.04, -1.14], "optB88-vdW": [-0.32, -0.84, -0.93, -1.04], "RPBE": [-0.15, -0.67, -0.87]}}}, "decomposition_in_the_gas": {"method": "Single points in Gaussian bases in our DFT code, on PBE0-D3(BJ) structures, for the single steps that a search with the learned potential OrbMol-v2 found likeliest. Saddles have transition-state theory's rates, and bonds that break without one a ceiling, from rejoining at every collision. The rates are for 10 Pa of the vapour in 100 Pa of N2, and are forward ones alone, so less is lost where the products rejoin. Surfaces, chains and routes of several steps aren't counted, and can be far faster. Against 5 measured rates of silanes' and aluminium alkyls' eliminations at high pressure, the rates were off by a mean factor of 18.1 in ωB97M-V, 19.8 in PBE0-D3(BJ) and 86.0 in r²SCAN-D4. As free-energy barriers, in ωB97M-V, 8 differences between them of over 0.2 eV (0.68 on average) were 29% off, and 100% had the right sign. So ωB97M-V missed our pass mark (tenfold, with differences under 50% off and 85% right in sign). No transition metal's rate was checked, nor the slowing at low pressure. These rates aren't in the simulation.", "Co(acac)2": {"fastest_at_400_°C": "Co(acac)2 → Co(acac)(CH3) + CH3C(O)CHCO", "log10 of a ceiling on the calculated channels' forward rate per second at 200, 300 and 400 °C": {"ωB97M-V": [-13.3, -8.4, -4.9], "PBE0-D3(BJ)": [-13.6, -8.6, -5.1], "r²SCAN-D4": [-11.6, -6.2, -3.0], "ωB97M(2)": [-12.9, -8.0, -4.6]}}, "SiH4": {"fastest_at_400_°C": "SiH4 → SiH2 + H2", "doubts": ["This molecule is one of the check's. At 837 °C and high pressure, ωB97M-V's rate for single molecules is 7.4 times too slow."], "log10 of the calculated channels' forward rate per second at 200, 300 and 400 °C": {"ωB97M-V": [-13.9, -9.4, -6.3], "PBE0-D3(BJ)": [-14.8, -10.2, -6.9], "r²SCAN-D4": [-15.2, -10.5, -7.2], "ωB97M(2)": [-14.9, -10.2, -7.0], "CCSD(T)": [-14.4, -9.8, -6.7]}}}}, "simulated_growth": {"about": "Simulated every 25 °C. Growth is the metal's atoms a nm² in the last cycle, and counts from 0.15. It's unlimited, as in chemical vapour deposition, if it's over 30 or if a dose of the precursor by itself still deposits over a quarter as much after 200 to 1,900 s of it, on the shared steps, which lack any traps or routes that this cycle's add. That deposit may then still be changing, by tenfold or more. What one reactant deposits otherwise is named at about that share, and etching is a net loss of the metal. Such rates assume an endless supply of gas. Self-limited growth needn't be saturated, since the cycle may clear the residues that stop a reactant by itself. A window is where growth is self-limited, the metal's share of the deposit is within 9 at.% of the film's, the precursor doesn't go on depositing with its residues, and no foreign solid is named. One is named only if it's favoured at the end of every dose (in unlimited growth, of the precursor's), among the elements and the incomplete set of compounds, nearly all binary, that were calculated. The face also has to hold over one atom a nm² of each of its foreign elements, even if only in whole ligands, so a solid may be favoured within a window too. Of several, the one that gains most for each of its atoms is named, though another may be more stable. Wherever growth passed those tests as self-limited, up to five cycles were also run with the precursor's dose 100 times as long, and likewise with that of any co-reactant with Al or Zn. The precursor's part of a deposit is its metal, and that co-reactant's is all the rest. Unless that part was then under 4.5 atoms a nm², or under 7.5 times the usual growth, whole runs followed with the dose 10 and 100 times as long, and one that swings gives its mean. A rise from one length to the next is steep if each usual dose's length adds over 0.15 atoms a nm², and over a quarter of the usual growth. Growth doesn't count as self-limited where that part passes 45 atoms a nm² (80 for the precursor on a metal, with a co-reactant of Si or B, or with one of Al or Zn where the precursor alone deposits under 0.15) with or after a steep rise, even if it then levels off. Where the hundredfold dose gave under 45, but over 13.5 and over 22.5 times the usual growth, a dose 1,000 times as long was run too, which counts only if its own rise is steep. All those runs start from the clean face, which a longer dose can poison sooner, so a rise can be missed. The amounts are given up to 400 °C, and not for the further runs. All four functionals put every checked deposition from a halide, a carbonyl or RuO4 too far uphill, by about half of its enthalpy's mean size, so a lack of growth, or etching, may be false even where they agree.", "doubt": "Any metal from the precursor by itself grows at this compound face's rates, though it would soon cover the face, so such growth may be false. The precursor's carbon has no sink in the model's main runs, so any that stays shuts the face, and limits the growth by assumption. A lack of deposition by the precursor alone, or a window's upper end, is therefore no sign that it's stable. In the other limit, if its carbon can also become graphite with no barrier, which may be too easy, the precursor alone still stops up to 650 °C in rev-vdW-DF2. Other residues, or fragments that don't reach bare C, can still shut the face, so that is no sign of stability either. Each functional takes free Co(acac)2 at its own lowest spin, with 1 unpaired electron in rev-vdW-DF2, but 3 in r²SCAN+rVV10. On the face they all began from rev-vdW-DF2's spin, so one that favours another may bind it too weakly, by up to several tenths of an eV.", "rev-vdW-DF2": {"outcomes": {"50 to 425 °C": "no growth of CoSi, with solid SiO2 favoured", "450 °C": "self-limited growth, off the film's composition, with solid SiO2 favoured", "475 °C": "self-limited growth, off the film's composition, with solid C favoured", "500 to 525 °C": "unlimited growth, off the film's composition, with solid C favoured", "550 to 650 °C": "unlimited growth, off the film's composition, with solid C favoured; the precursor by itself deposits more if its residues can form Co3C (which is unstable to its elements at 300 °C, and so stands for an impure film)"}, "°C": [100, 150, 200, 250, 300, 350, 400], "Co in a cycle": [0.0057, 0, 0, 0, 0, 0.0066, 0.019], "Si in a cycle": [0.011, 0, 0, 0, 0.0073, 0.013, 0.038], "Co from the precursor alone, with no sink for its carbon": [0, 0, 0, 0, 0, 0.0091, 0], "Co from the precursor alone, if its residues can form solids, and its carbon graphite, with no barrier": [0, 0, 0, 0, 0, 0.023, 0], "still_changing_in_the_last_cycle": "400 to 425 °C", "C left in broken ligands by its first dose": [13, 13, 15, 15, 14, 10, 7.8], "at_400_°C_where_the_cycles_give_no_growth": {"left_on_each_nm2": {"Si*": 15, "O*": 6.3, "C2*": 2.7}, "most_limiting_step": "C2* → 2 C*, in the dose and purge of SiH4. Its barrier on the bare face is 2.15 eV. Made ten times faster both ways, it raises the growth a few cycles later from 0.018 to 0.084, the most of 4 tried that pile up no residue. Over the last 20 of 200 more cycles the mean growth is 0.2 with that haste, and 0.0075 without."}}, "r²SCAN+rVV10": {"outcomes": {"50 to 450 °C": "no growth of CoSi, with solid SiO2 favoured", "475 to 650 °C": "no growth of CoSi, with solid SiC favoured"}, "°C": [100, 150, 200, 250, 300, 350, 400], "Co in a cycle": [0, 0, 0, 0, 0, 0, 0], "Si in a cycle": [0, 0.0089, 0, 0, 0, 0, 0], "Co from the precursor alone, with no sink for its carbon": [0, 0, 0, 0, 0, 0, 0], "Co from the precursor alone, if its residues can form solids, and its carbon graphite, with no barrier": [0, 0, 0, 0, 0, 0, 0.012], "still_changing_in_the_last_cycle": "325 °C", "C left in broken ligands by its first dose": [11], "at_400_°C_where_the_cycles_give_no_growth": {"most_limiting_step": "C2* → 2 C*, in the dose and purge of SiH4. Its barrier on the bare face is 2.37 eV. Made ten times faster both ways, it raises the growth a few cycles later from 0.00036 to 0.00054, the most of 3 tried that pile up no residue. Over the last 20 of 200 more cycles the mean growth is 0.0019 with that haste, and 0.00023 without."}}, "optB88-vdW": {"outcomes": {"50 to 650 °C": "no growth of CoSi, with solid SiO2 favoured"}, "°C": [100, 150, 200, 250, 300, 350, 400], "Co in a cycle": [0, 0, 0, 0, 0.01, 0, 0], "Si in a cycle": [0, 0, 0, 0, 0.02, 0, 0], "Co from the precursor alone, with no sink for its carbon": [0.013, 0, 0, 0, 0, 0, 0], "Co from the precursor alone, if its residues can form solids, and its carbon graphite, with no barrier": [0.013, 0, 0, 0, 0.0054, 0, 0], "still_changing_in_the_last_cycle": "100 and 300 to 325 °C", "C left in broken ligands by its first dose": [13, 14, 17, 15, 7.1, 4.3], "at_400_°C_where_the_cycles_give_no_growth": {"left_on_each_nm2": {"Si*": 15}, "most_limiting_step": "The face is still slowly filling with O, of which the doses remove less than they bring."}}, "RPBE": {"outcomes": {"50 to 600 °C": "no growth of CoSi", "625 to 650 °C": "no growth of CoSi, with solid SiO2 favoured"}, "°C": [100, 150, 200, 250, 300, 350, 400], "Co in a cycle": [0, 0, 0, 0, 0, 0, 0], "Si in a cycle": [0, 0, 0, 0, 0, 0, 0], "Co from the precursor alone, with no sink for its carbon": [0, 0, 0, 0, 0, 0, 0], "Co from the precursor alone, if its residues can form solids, and its carbon graphite, with no barrier": [0, 0, 0, 0, 0, 0, 0], "still_changing_in_the_last_cycle": "550 °C", "C left in broken ligands by its first dose": [0, 0, 0, 0, 0, 0, 0], "at_400_°C_where_the_cycles_give_no_growth": {"left_on_each_nm2": {"Si*": 15, "O*": 0.35}}}, "rev-vdW-DF2, if every adsorbate crowds every other": {"50 to 75 °C": "no growth of CoSi, with solid SiO2 favoured", "100 to 650 °C": "no growth of CoSi"}}, "one_simulated_cycle": {"about": "Cycle 100 of rev-vdW-DF2's simulation at 450 °C, on each nm². Only the largest amounts are given.", "doses": [{"dose": "Co(acac)2", "gases_given_off_less_taken_up": {"H2(g)": 1.0, "CO(g)": 0.52, "C2H2(g)": 0.47, "Co(acac)2(g)": -0.22, "CO2(g)": 0.028, "CH2CCHCCH(g)": 0.022, "H2O(g)": 0.0085}, "left_after_its_purge": {"Si*": 15, "O*": 4.3, "C2*": 3.9}, "change_in_solids": {"CoSi2(s)": 0.22}}, {"dose": "SiH4", "gases_given_off_less_taken_up": {"H2(g)": 0.7, "SiH4(g)": -0.44, "CO(g)": 0.25, "C2H2(g)": 0.17, "CO2(g)": 0.022, "H2O(g)": 0.0061}, "left_after_its_purge": {"Si*": 15, "O*": 4.0, "C2*": 3.6}, "change_in_solids": {}}]}, "simulated_window_up_to_400_°C": {"rev-vdW-DF2": "none", "r²SCAN+rVV10": "none", "optB88-vdW": "none", "RPBE": "none", "agreement": "No functional has one.", "rev-vdW-DF2, if every adsorbate crowds every other": "none"}}